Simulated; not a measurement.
{"formula": "HfPt8Cu2", "space_group": "C2/m", "property": "plasma frequency and Fermi velocity", "method": {"name": "r²SCAN", "program": "The DFT code and BoltzTraP2 26.3.1", "known_error": "In our tests on 28 metals, its plasma frequencies missed the measured ones by 13% in the median and were mostly too high, most of all in the magnets Fe and FeSn, at 1.7 and 2.6 times the measured."}, "notes": ["BoltzTraP2 interpolated the bands from 2740 irreducible k-points. The sums over the Fermi surface are at 300 K, without spin–orbit coupling. The plasma frequency is Drude's, unscreened. All electrons are taken to have one mean free path λ, which isn't calculated. Correlations that make electrons heavier are left out."], "values": {"plasma_frequency_eV": 2.89, "rms_fermi_velocity_1e5_m_per_s": 2.46, "resistivity_times_mean_free_path_1e-16_ohm_m2": 18.0, "lowest_plasma_frequency_eV": 2.69, "highest_plasma_frequency_eV": 3.05, "resistivity_times_mean_free_path_along_best_axis_1e-16_ohm_m2": 14.3, "resistivity_times_mean_free_path_along_worst_axis_1e-16_ohm_m2": 21.3}, "structure": {"cell": {"a": 14.079, "b": 3.942, "c": 6.232, "beta": 106.59}, "sites": [["Hf", "2a", 0, 0, 0], ["Pt", "4i", 0.0972, 0, 0.4543], ["Pt", "4i", 0.1834, 0, 0.9193], ["Pt", "4i", 0.3612, 0, 0.8098], ["Pt", "4i", 0.4521, 0, 0.2765], ["Cu", "4i", 0.274, 0, 0.3652]], "relaxed_in": "r²SCAN", "starting_structure": "a calculated one from the Alexandria database"}, "ground_state": {"method": "r²SCAN", "program": "dft", "energy_above_hull_meV_per_atom": 59, "magnetic_order": "none"}, "notes_on_the_results": {"notes": ["The plasma frequency is 3.05 eV along b, 2.92 at 18° from a and 2.69 at 18° from the normal to the ab plane, with a root mean square of 2.89. On their own k-mesh, these sums have 0.80 states per eV and atom at the Fermi level.", "The resistivity times λ is 14.3 × 10⁻¹⁶ Ω m² along b, 20.0 at 12° from [10−1] and 21.3 at 31° from [101], with a harmonic mean of 18.0."]}, "run_times": {"this_property": ["r²SCAN single point with band energies, 9 runs (11 atoms, 315 k-points): from 13 s (bands at 384 k-points) to 84 s (bands at 914 k-points) on 16 vCPUs, summing to 4.7 min.", "BoltzTraP2, band interpolation and Boltzmann transport, 4 runs (11 atoms, 7 bands): from 3 s (128 irreducible k-points) to 31 s (2,740 irreducible k-points) on 4 vCPUs (Intel Xeon), summing to 42 s.", "Together these used 77 vCPU-minutes."]}}